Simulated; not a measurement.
{"material": "V on c-BN(110)", "family": "contacts to nitride semiconductors", "design": {"semiconductor": "c-BN", "face": "(110)", "contact": "V"}, "name": "V on c-BN(110)", "semiconductor": "c-BN", "semiconductor_face": "(110)", "contact": "V", "contact_structure": "bcc", "contact_space_group": "Im-3m", "spin": "none, so any magnetic order is left out", "terminating_element": null, "segregated_element": null, "method": "Periodic cells of alternating semiconductor and contact, each with two interfaces and its own orientation of the contact, which takes the strain. The learned potential PET-MAD chose each cell's endings and arrangement. Our DFT code then relaxed all but the semiconductor's middle in r²SCAN (PAW, 480 eV). A barrier joins r²SCAN's Fermi level to the bulk's HSE06 band edges through the electrostatic potential in that middle, with spin–orbit coupling in the valence edge. It and the interface energy are means of the cell's two interfaces. The interface energy is against the bulk semiconductor and the strained contact, whose strain energy is the learned potential's, at the chemical potentials given, which are in the middle of any range that is left free, and against the pure element for any added atoms. That with no reservoir has each cell at the potentials that favour it least, of those that the two crystals allow. A relaxation has settled once its forces are under 0.12 eV/Å and the next step promises under 0.03 eV, or once they are under 0.35 eV/Å and two steps have gained under 0.03 eV.", "check_against_measurements": {"summary": "This method failed its comparison with measurements on such contacts. Against published electron barriers of 13 contacts on GaN and AlN, it was 1.16 eV off (root mean square), though studies of n-type and p-type layers differ by more than that among themselves. Within one study, the difference between two contacts was 1.00 eV off, which is worse than the 0.42 eV of predicting none. AlGaN₂, BN, most compounds and interface energies are unchecked. That comparison came before the search was made to favour stoichiometric faces, and a rerun of most of its cases was still worse than predicting none. The calculated gaps of GaN and AlN are 3.15 and 5.61 eV, against a measured 3.43 (Liu et al., MRS Proceedings) and 6.02 (Physical Review B 82, 075208, 2010). So these values are this method's, and aren't known to be a real contact's.", "properties": {}}, "notes": ["every interface is clean and at 0 K; the search lets the outer 3 to 4 Å of each crystal mix, which for a reactive metal can take up most or all of the contact, as that may be only 11 Å thick", "the search is short and can miss the lowest arrangement, and the barriers have no image lowering or band bending", "the k-mesh is shifted to leave out the zone's centre, so states at a band's very edge aren't sampled; a negative barrier means that the Fermi level lies in the band, and its size is rough", "VASP supplied the band edges' small steps from the k-mesh to the true extrema, and the spin–orbit shift", "in choosing the cells, any more or less N than a stoichiometric face has was priced at whichever end of the semiconductor's range of chemical potentials favours it least"], "electron_barrier_eV": 2.99, "hole_barrier_eV": 2.79, "hse06_band_gap_eV": 5.78, "interface_energy_J_per_m2": 2.31, "interface_energy_with_no_reservoir_J_per_m2": 2.31, "values_are": "means over the cells", "cells_without_a_result": 0, "barrier_standard_error_eV": 0.26, "barrier_standard_error_is": "from these cells' scatter", "chemical_potentials_against_the_elements_eV": {"B": -1.32, "N": -1.32, "V": 0.0}, "cells": [{"contact_face": "(110)", "contact_strains_percent": [-1.1, -1.1], "area_angstrom2": 36.9, "formula": "B64N64V42", "electron_barrier_eV": 2.73, "hole_barrier_eV": 3.05, "interface_energy_J_per_m2": 2.25, "k_mesh": [6, 4, 1], "largest_force_eV_per_angstrom": 0.298, "relaxation_settled": true, "thickest_mixed_layer_angstrom": 0.0, "contact_atoms": 42, "contact_atoms_over_3.6_angstrom_from_the_semiconductors": 30, "structure_from_the_learned_potential": {"lattice_angstrom": [[5.11, 0.0, 0.0], [0.0, 7.227, 0.0], [2.121, 3.009, 35.621]], "species": ["V", "V", "V", "V", "V", "V", "V", "V", "V", "V", "V", "V", "N", "N", "N", "N", "B", "B", "B", "B", "N", "N", "B", "B", "B", "B", "N", "N", "N", "N", "N", "B", "N", "B", "B", "B", "B", "N", "B", "B", "B", "N", "N", "N", "B", "B", "N", "B", "N", "N", "B", "N", "N", "N", "N", "N", "B", "B", "B", "B", "N", "N", "N", "N", "B", "B", "B", "B", "N", "N", "N", "N", "B", "B", "B", "B", "N", "N", "N", "N", "B", "B", "B", "B", "N", "N", "N", "N", "B", "B", "B", "B", "N", "N", "N", "N", "B", "B", "B", "B", "B", "N", "N", "B", "N", "B", "N", "B", "N", "N", "B", "N", "B", "B", "B", "N", "B", "B", "B", "N", "B", "N", "N", "N", "N", "N", "B", "B", "B", "B", "N", "N", "B", "B", "B", "B", "N", "N", "N", "N", "V", "V", "V", "V", "V", "V", "V", "V", "V", "V", "V", "V", "V", "V", "V", "V", "V", "V", "V", "V", "V", "V", "V", "V", "V", "V", "V", "V", "V", "V"], "cartesian_positions_angstrom": [[4.622, 4.523, -13.559], [2.067, 4.523, -13.559], [3.84, 6.977, -13.478], [1.285, 6.977, -13.478], [3.024, 2.145, -13.394], [0.469, 2.145, -13.394], [2.724, 5.672, -11.455], [0.169, 5.672, -11.455], [3.803, 3.398, -11.255], [1.248, 3.398, -11.256], [4.959, 0.906, -11.217], [2.404, 0.906, -11.217], [2.53, 2.636, -9.624], [5.089, 2.637, -9.623], [0.042, 6.344, -9.564], [2.592, 6.34, -9.563], [1.329, 5.471, -9.547], [3.886, 5.476, -9.547], [3.796, 1.781, -9.515], [1.24, 1.778, -9.516], [1.288, 4.49, -8.324], [3.84, 4.488, -8.332], [5.11, 3.607, -8.303], [2.555, 3.605, -8.307], [0.002, -0.002, -8.287], [2.564, -0.007, -8.285], [3.825, 0.891, -8.262], [1.274, 0.884, -8.264], [-0.006, 2.711, -7.025], [2.549, 2.711, -7.031], [5.106, 6.307, -7.028], [1.276, 5.409, -7.007], [2.553, 6.304, -7.025], [3.831, 5.406, -7.015], [3.827, 1.806, -6.992], [1.272, 1.806, -6.995], [2.555, 3.609, -5.741], [1.275, 4.505, -5.746], [2.549, -0.009, -5.74], [5.104, 3.613, -5.738], [-0.002, -0.006, -5.741], [3.827, 0.893, -5.738], [3.827, 4.513, -5.746], [1.274, 0.897, -5.739], [1.274, 5.416, -4.47], [3.832, 1.802, -4.466], [2.551, 6.313, -4.472], [3.828, 5.416, -4.466], [-0.003, 2.702, -4.472], [2.551, 2.699, -4.472], [1.274, 1.802, -4.466], [5.104, 6.315, -4.472], [3.832, 4.517, -3.194], [3.832, 0.903, -3.194], [1.278, 4.517, -3.194], [1.278, 0.903, -3.194], [0.0, 0.0, -3.194], [0.0, 3.613, -3.194], [2.555, 0.0, -3.194], [2.555, 3.613, -3.194], [0.0, 6.323, -1.916], [0.0, 2.71, -1.916], [2.555, 6.323, -1.916], [2.555, 2.71, -1.916], [1.278, 1.807, -1.916], [1.278, 5.42, -1.916], [3.832, 1.807, -1.916], [3.832, 5.42, -1.916], [1.278, 0.903, -0.639], [1.278, 4.517, -0.639], [3.832, 0.903, -0.639], [3.832, 4.517, -0.639], [2.555, 3.613, -0.639], [2.555, 7.227, -0.639], [5.11, 3.613, -0.639], [5.11, 7.227, -0.639], [2.555, 2.71, 0.639], [2.555, 6.323, 0.639], [0.0, 2.71, 0.639], [0.0, 6.323, 0.639], [3.832, 5.42, 0.639], [3.832, 1.807, 0.639], [1.278, 5.42, 0.639], [1.278, 1.807, 0.639], [3.832, 4.517, 1.916], [3.832, 0.903, 1.916], [1.278, 4.517, 1.916], [1.278, 0.903, 1.916], [0.0, 0.0, 1.916], [0.0, 3.613, 1.916], [2.555, 0.0, 1.916], [2.555, 3.613, 1.916], [0.0, 6.323, 3.194], [0.0, 2.71, 3.194], [2.555, 6.323, 3.194], [2.555, 2.71, 3.194], [1.278, 1.807, 3.194], [1.278, 5.42, 3.194], [3.832, 1.807, 3.194], [3.832, 5.42, 3.194], [0.001, -0.001, 4.463], [3.829, 4.508, 4.47], [1.278, 0.898, 4.473], [2.555, -0.003, 4.464], [3.83, 0.894, 4.47], [2.551, 3.613, 4.466], [1.272, 4.51, 4.474], [-0.003, 3.611, 4.468], [-0.004, 6.316, 5.73], [2.553, 6.321, 5.736], [3.829, 5.418, 5.735], [2.555, 2.705, 5.741], [1.276, 5.419, 5.739], [3.83, 1.802, 5.74], [1.277, 1.808, 5.742], [-0.004, 2.703, 5.745], [2.556, -0.001, 6.995], [0.0, -0.005, 6.991], [2.556, 3.602, 7.006], [3.83, 4.503, 7.017], [5.111, 3.606, 7.008], [1.28, 4.501, 7.017], [1.278, 0.9, 7.023], [3.833, 0.9, 7.027], [2.552, 6.305, 8.258], [-0.007, 6.298, 8.256], [3.835, 5.409, 8.283], [1.286, 5.411, 8.281], [3.827, 1.793, 8.305], [1.273, 1.796, 8.302], [2.561, 2.679, 8.317], [0.003, 2.676, 8.316], [2.508, -0.029, 9.509], [5.068, 7.196, 9.506], [2.598, 3.666, 9.538], [0.046, 3.662, 9.538], [3.866, 4.529, 9.558], [1.308, 4.534, 9.559], [3.801, 0.82, 9.62], [1.246, 0.826, 9.621], [3.677, 6.326, 11.211], [1.122, 6.326, 11.211], [2.518, 1.589, 11.254], [5.073, 1.588, 11.253], [3.992, 3.862, 11.45], [1.437, 3.862, 11.45], [4.295, 0.332, 13.387], [1.74, 0.332, 13.387], [5.113, 5.164, 13.476], [2.558, 5.164, 13.476], [3.338, 2.711, 13.554], [0.783, 2.711, 13.554], [2.548, 1.537, 15.626], [5.103, 1.537, 15.626], [4.24, 3.966, 15.665], [3.428, 6.361, 15.612], [1.685, 3.966, 15.665], [0.873, 6.361, 15.612], [3.402, 2.757, 17.817], [0.847, 2.757, 17.817], [5.114, 5.163, 17.82], [4.256, 0.342, 17.79], [2.559, 5.163, 17.82], [1.701, 0.342, 17.79], [4.278, 3.957, 20.009], [1.723, 3.957, 20.009], [0.847, 6.359, 19.986], [5.089, 1.559, 19.956], [3.402, 6.359, 19.986], [2.534, 1.559, 19.956]]}, "structure_relaxed_in_r2scan": {"lattice_angstrom": [[5.11, 0.0, 0.0], [0.0, 7.227, 0.0], [2.128, 3.011, 35.412]], "species": ["V", "V", "V", "V", "V", "V", "V", "V", "V", "V", "V", "V", "N", "N", "N", "N", "B", "B", "B", "B", "N", "N", "B", "B", "B", "B", "N", "N", "N", "N", "N", "B", "N", "B", "B", "B", "B", "N", "B", "B", "B", "N", "N", "N", "B", "B", "N", "B", "N", "N", "B", "N", "N", "N", "N", "N", "B", "B", "B", "B", "N", "N", "N", "N", "B", "B", "B", "B", "N", "N", "N", "N", "B", "B", "B", "B", "N", "N", "N", "N", "B", "B", "B", "B", "N", "N", "N", "N", "B", "B", "B", "B", "N", "N", "N", "N", "B", "B", "B", "B", "B", "N", "N", "B", "N", "B", "N", "B", "N", "N", "B", "N", "B", "B", "B", "N", "B", "B", "B", "N", "B", "N", "N", "N", "N", "N", "B", "B", "B", "B", "N", "N", "B", "B", "B", "B", "N", "N", "N", "N", "V", "V", "V", "V", "V", "V", "V", "V", "V", "V", "V", "V", "V", "V", "V", "V", "V", "V", "V", "V", "V", "V", "V", "V", "V", "V", "V", "V", "V", "V"], "cartesian_positions_angstrom": [[4.646, 4.55, -13.53], [2.091, 4.55, -13.53], [3.857, 7.001, -13.464], [1.302, 7.001, -13.464], [3.018, 2.176, -13.394], [0.463, 2.176, -13.394], [2.723, 5.731, -11.451], [0.168, 5.731, -11.451], [3.823, 3.43, -11.275], [1.268, 3.43, -11.275], [4.974, 0.968, -11.217], [2.419, 0.969, -11.217], [2.527, 2.656, -9.619], [5.081, 2.656, -9.619], [0.042, 6.362, -9.554], [2.598, 6.364, -9.555], [1.333, 5.492, -9.555], [3.886, 5.49, -9.554], [3.792, 1.8, -9.516], [1.237, 1.801, -9.515], [1.286, 4.504, -8.33], [3.841, 4.499, -8.328], [5.111, 3.616, -8.319], [2.552, 3.616, -8.32], [0.006, 0.017, -8.298], [2.563, 0.017, -8.298], [3.829, 0.911, -8.268], [1.274, 0.906, -8.27], [-0.004, 2.719, -7.025], [2.546, 2.718, -7.027], [5.112, 6.321, -7.027], [1.279, 5.421, -7.03], [2.558, 6.321, -7.027], [3.836, 5.419, -7.028], [3.827, 1.818, -7.008], [1.27, 1.814, -7.011], [2.55, 3.616, -5.746], [1.274, 4.518, -5.754], [2.557, -0.005, -5.741], [5.107, 3.618, -5.746], [0.0, -0.003, -5.744], [3.833, 0.902, -5.744], [3.828, 4.515, -5.752], [1.279, 0.9, -5.744], [1.274, 5.42, -4.471], [3.83, 1.807, -4.469], [2.551, 6.322, -4.466], [3.828, 5.42, -4.472], [-0.001, 2.711, -4.47], [2.554, 2.713, -4.469], [1.278, 1.806, -4.469], [5.107, 6.323, -4.469], [3.832, 4.517, -3.194], [3.832, 0.903, -3.194], [1.278, 4.517, -3.194], [1.278, 0.903, -3.194], [0.0, 0.0, -3.194], [0.0, 3.613, -3.194], [2.555, 0.0, -3.194], [2.555, 3.613, -3.194], [0.0, 6.323, -1.916], [0.0, 2.71, -1.916], [2.555, 6.323, -1.916], [2.555, 2.71, -1.916], [1.278, 1.807, -1.916], [1.278, 5.42, -1.916], [3.832, 1.807, -1.916], [3.832, 5.42, -1.916], [1.278, 0.903, -0.639], [1.278, 4.517, -0.639], [3.832, 0.903, -0.639], [3.832, 4.517, -0.639], [2.555, 3.613, -0.639], [2.555, 7.227, -0.639], [5.11, 3.613, -0.639], [5.11, 7.227, -0.639], [2.555, 2.71, 0.639], [2.555, 6.323, 0.639], [0.0, 2.71, 0.639], [0.0, 6.323, 0.639], [3.832, 5.42, 0.639], [3.832, 1.807, 0.639], [1.278, 5.42, 0.639], [1.278, 1.807, 0.639], [3.832, 4.517, 1.916], [3.832, 0.903, 1.916], [1.278, 4.517, 1.916], [1.278, 0.903, 1.916], [0.0, 0.0, 1.916], [0.0, 3.613, 1.916], [2.555, 0.0, 1.916], [2.555, 3.613, 1.916], [0.0, 6.323, 3.194], [0.0, 2.71, 3.194], [2.555, 6.323, 3.194], [2.555, 2.71, 3.194], [1.278, 1.807, 3.194], [1.278, 5.42, 3.194], [3.832, 1.807, 3.194], [3.832, 5.42, 3.194], [0.002, 0.006, 4.464], [3.831, 4.523, 4.471], [1.28, 0.913, 4.476], [2.557, 0.006, 4.465], [3.834, 0.912, 4.474], [2.554, 3.62, 4.467], [1.276, 4.524, 4.474], [-0.002, 3.62, 4.467], [-0.001, 6.331, 5.741], [2.556, 6.331, 5.742], [3.832, 5.424, 5.744], [2.557, 2.717, 5.747], [1.278, 5.427, 5.746], [3.833, 1.817, 5.75], [1.278, 1.818, 5.752], [-0.0, 2.717, 5.749], [2.557, 0.012, 7.01], [0.002, 0.01, 7.01], [2.557, 3.614, 7.026], [3.834, 4.512, 7.022], [5.113, 3.614, 7.028], [1.28, 4.513, 7.022], [1.279, 0.908, 7.023], [3.836, 0.907, 7.022], [2.551, 6.331, 8.266], [-0.005, 6.333, 8.268], [3.839, 5.441, 8.289], [1.282, 5.442, 8.29], [3.83, 1.812, 8.31], [1.275, 1.812, 8.31], [2.562, 2.695, 8.326], [0.007, 2.695, 8.327], [2.512, -0.002, 9.509], [5.068, 7.225, 9.51], [2.607, 3.69, 9.546], [0.052, 3.69, 9.546], [3.873, 4.562, 9.544], [1.318, 4.561, 9.544], [3.802, 0.854, 9.608], [1.247, 0.854, 9.608], [3.696, 6.393, 11.211], [1.141, 6.393, 11.211], [2.545, 1.628, 11.266], [5.1, 1.628, 11.266], [3.997, 3.93, 11.442], [1.442, 3.93, 11.442], [4.293, 0.37, 13.388], [1.738, 0.37, 13.388], [5.131, 5.196, 13.462], [2.576, 5.196, 13.462], [3.364, 2.749, 13.514], [0.808, 2.749, 13.514], [2.562, 1.562, 15.535], [5.117, 1.562, 15.535], [4.25, 3.99, 15.611], [3.452, 6.377, 15.549], [1.695, 3.99, 15.611], [0.897, 6.377, 15.549], [3.427, 2.77, 17.709], [0.872, 2.77, 17.709], [5.13, 5.168, 17.736], [4.278, 0.358, 17.658], [2.575, 5.168, 17.736], [1.723, 0.358, 17.658], [4.304, 3.964, 19.872], [1.749, 3.964, 19.872], [0.865, 6.375, 19.848], [5.097, 1.577, 19.793], [3.42, 6.375, 19.848], [2.542, 1.577, 19.793]]}}, {"contact_face": "(110)", "contact_strains_percent": [4.9, 4.9], "area_angstrom2": 27.7, "formula": "B48N48V28", "electron_barrier_eV": 3.25, "hole_barrier_eV": 2.53, "interface_energy_J_per_m2": 2.38, "k_mesh": [6, 4, 1], "largest_force_eV_per_angstrom": 0.222, "relaxation_settled": true, "thickest_mixed_layer_angstrom": 0.0, "contact_atoms": 28, "contact_atoms_over_3.6_angstrom_from_the_semiconductors": 20, "structure_from_the_learned_potential": {"lattice_angstrom": [[2.555, 3.613, 0.0], [-5.11, 3.613, 0.0], [1.28, -1.806, 34.604]], "species": ["V", "V", "V", "V", "V", "V", "V", "V", "N", "N", "B", "B", "B", "N", "B", "N", "N", "B", "N", "B", "N", "N", "B", "B", "B", "N", "B", "B", "N", "N", "N", "B", "B", "N", "N", "B", "B", "N", "N", "N", "N", "B", "B", "B", "N", "N", "N", "B", "B", "B", "N", "N", "N", "B", "B", "B", "N", "N", "N", "B", "B", "B", "N", "N", "N", "B", "B", "B", "N", "N", "N", "B", "B", "B", "N", "B", "N", "B", "N", "B", "N", "N", "N", "B", "B", "B", "B", "B", "N", "B", "N", "N", "B", "N", "N", "B", "B", "N", "N", "B", "B", "B", "N", "N", "V", "V", "V", "V", "V", "V", "V", "V", "V", "V", "V", "V", "V", "V", "V", "V", "V", "V", "V", "V"], "cartesian_positions_angstrom": [[-1.243, 0.927, -13.407], [-1.305, 3.683, -13.321], [-3.762, 5.46, -13.325], [-3.828, 2.776, -13.272], [-2.504, 1.85, -11.434], [0.019, 2.688, -11.396], [-0.039, 0.136, -11.346], [-2.557, 4.604, -11.234], [-2.565, 6.243, -9.607], [-2.552, 2.715, -9.581], [1.237, 1.831, -9.531], [-1.258, 5.459, -9.528], [-1.256, 1.87, -9.522], [0.0, 2.696, -9.467], [-0.006, -0.023, -8.3], [-3.84, 4.478, -8.313], [-1.272, 0.885, -8.311], [-2.542, 3.619, -8.307], [-1.262, 4.511, -8.291], [0.007, 3.625, -8.274], [-2.55, 6.313, -7.026], [-2.543, 2.713, -7.031], [1.279, 1.797, -7.008], [-1.267, 1.81, -7.008], [-1.264, 5.42, -7.01], [0.006, 2.712, -7.0], [-0.003, -0.003, -5.743], [-2.552, 3.608, -5.745], [-3.833, 4.503, -5.74], [-1.28, 0.899, -5.742], [-1.276, 4.511, -5.741], [0.002, 3.608, -5.732], [-1.275, 5.419, -4.466], [-2.552, 2.705, -4.472], [-2.558, 6.316, -4.474], [-1.274, 1.805, -4.464], [1.279, 1.8, -4.465], [0.003, 2.702, -4.467], [-1.278, 4.517, -3.194], [-3.832, 4.517, -3.194], [-1.278, 0.903, -3.194], [-2.555, 3.613, -3.194], [-5.11, 3.613, -3.194], [0.0, 3.613, -3.194], [-2.555, 2.71, -1.916], [-2.555, 6.323, -1.916], [0.0, 2.71, -1.916], [-1.278, 5.42, -1.916], [1.278, 1.807, -1.916], [-1.278, 1.807, -1.916], [-1.278, 4.517, -0.639], [-3.832, 4.517, -0.639], [-1.278, 0.903, -0.639], [-2.555, 3.613, -0.639], [0.0, 0.0, -0.639], [0.0, 3.613, -0.639], [-2.555, 2.71, 0.639], [-2.555, 6.323, 0.639], [0.0, 2.71, 0.639], [-1.278, 5.42, 0.639], [-3.832, 5.42, 0.639], [-1.278, 1.807, 0.639], [-1.278, 4.517, 1.916], [-3.832, 4.517, 1.916], [-1.278, 0.903, 1.916], [-2.555, 3.613, 1.916], [-5.11, 3.613, 1.916], [0.0, 3.613, 1.916], [-2.555, 2.71, 3.194], [-2.555, 6.323, 3.194], [0.0, 2.71, 3.194], [-1.278, 5.42, 3.194], [1.278, 1.807, 3.194], [-1.278, 1.807, 3.194], [-3.837, 4.51, 4.467], [-2.56, 3.607, 4.468], [-1.282, 0.897, 4.475], [-0.005, 3.611, 4.471], [-1.286, 4.509, 4.473], [-0.004, -0.005, 4.471], [-0.007, 2.706, 5.742], [-2.57, 2.699, 5.741], [-2.565, 6.315, 5.745], [-1.286, 1.806, 5.748], [1.269, 1.801, 5.739], [-1.289, 5.414, 5.747], [-0.006, 3.612, 7.009], [-2.562, 3.603, 7.005], [-3.834, 4.515, 7.006], [-0.0, -0.001, 7.012], [-1.282, 0.899, 7.028], [-1.287, 4.507, 7.029], [1.274, 1.828, 8.272], [-0.003, 2.704, 8.287], [-2.573, 2.672, 8.303], [-1.292, 5.395, 8.305], [-1.278, 1.807, 8.307], [-2.554, 6.304, 8.315], [-3.836, 4.511, 9.465], [0.018, 3.65, 9.525], [0.016, 0.068, 9.522], [-2.601, 3.639, 9.526], [-1.282, 0.91, 9.584], [-1.288, 4.435, 9.61], [-1.282, 2.809, 11.236], [-1.324, 5.566, 11.346], [-3.817, 4.511, 11.392], [1.325, 3.666, 11.438], [0.002, 4.591, 13.275], [-0.029, 1.885, 13.328], [-2.487, 3.66, 13.327], [-2.521, 6.357, 13.413], [1.282, 3.675, 15.313], [-1.253, 2.764, 15.32], [-1.234, 5.464, 15.329], [-3.81, 4.565, 15.315], [0.035, 4.561, 17.306], [-2.532, 3.666, 17.306], [-2.538, 6.376, 17.305], [0.026, 1.853, 17.305], [-1.232, 5.46, 19.281], [-3.809, 4.56, 19.292], [1.284, 3.67, 19.296], [-1.25, 2.759, 19.29]]}, "structure_relaxed_in_r2scan": {"lattice_angstrom": [[2.555, 3.613, 0.0], [-5.11, 3.613, 0.0], [1.202, -1.753, 34.435]], "species": ["V", "V", "V", "V", "V", "V", "V", "V", "N", "N", "B", "B", "B", "N", "B", "N", "N", "B", "N", "B", "N", "N", "B", "B", "B", "N", "B", "B", "N", "N", "N", "B", "B", "N", "N", "B", "B", "N", "N", "N", "N", "B", "B", "B", "N", "N", "N", "B", "B", "B", "N", "N", "N", "B", "B", "B", "N", "N", "N", "B", "B", "B", "N", "N", "N", "B", "B", "B", "N", "N", "N", "B", "B", "B", "N", "B", "N", "B", "N", "B", "N", "N", "N", "B", "B", "B", "B", "B", "N", "B", "N", "N", "B", "N", "N", "B", "B", "N", "N", "B", "B", "B", "N", "N", "V", "V", "V", "V", "V", "V", "V", "V", "V", "V", "V", "V", "V", "V", "V", "V", "V", "V", "V", "V"], "cartesian_positions_angstrom": [[-1.196, 0.937, -13.376], [-1.287, 3.707, -13.315], [-3.707, 5.487, -13.302], [-3.799, 2.82, -13.292], [-2.495, 1.933, -11.465], [-0.014, 2.793, -11.397], [-0.051, 0.201, -11.356], [-2.562, 4.702, -11.235], [-2.572, 6.254, -9.614], [-2.554, 2.715, -9.578], [1.229, 1.841, -9.516], [-1.262, 5.478, -9.515], [-1.254, 1.878, -9.526], [0.001, 2.718, -9.458], [-0.012, -0.006, -8.309], [-3.847, 4.491, -8.302], [-1.275, 0.903, -8.313], [-2.555, 3.626, -8.315], [-1.279, 4.526, -8.291], [-0.001, 3.65, -8.281], [-2.565, 6.317, -7.029], [-2.556, 2.709, -7.027], [1.267, 1.803, -7.02], [-1.275, 1.815, -7.024], [-1.281, 5.425, -7.016], [-0.001, 2.715, -7.005], [-0.0, 0.002, -5.748], [-2.547, 3.612, -5.749], [-3.829, 4.512, -5.751], [-1.275, 0.908, -5.751], [-1.275, 4.521, -5.742], [0.002, 3.617, -5.739], [-1.275, 5.423, -4.47], [-2.551, 2.712, -4.467], [-2.555, 6.325, -4.471], [-1.275, 1.807, -4.471], [1.28, 1.805, -4.472], [0.002, 2.71, -4.466], [-1.278, 4.517, -3.194], [-3.832, 4.517, -3.194], [-1.278, 0.903, -3.194], [-2.555, 3.613, -3.194], [-5.11, 3.613, -3.194], [0.0, 3.613, -3.194], [-2.555, 2.71, -1.916], [-2.555, 6.323, -1.916], [0.0, 2.71, -1.916], [-1.278, 5.42, -1.916], [1.278, 1.807, -1.916], [-1.278, 1.807, -1.916], [-1.278, 4.517, -0.639], [-3.832, 4.517, -0.639], [-1.278, 0.903, -0.639], [-2.555, 3.613, -0.639], [0.0, 0.0, -0.639], [0.0, 3.613, -0.639], [-2.555, 2.71, 0.639], [-2.555, 6.323, 0.639], [0.0, 2.71, 0.639], [-1.278, 5.42, 0.639], [-3.832, 5.42, 0.639], [-1.278, 1.807, 0.639], [-1.278, 4.517, 1.916], [-3.832, 4.517, 1.916], [-1.278, 0.903, 1.916], [-2.555, 3.613, 1.916], [-5.11, 3.613, 1.916], [0.0, 3.613, 1.916], [-2.555, 2.71, 3.194], [-2.555, 6.323, 3.194], [0.0, 2.71, 3.194], [-1.278, 5.42, 3.194], [1.278, 1.807, 3.194], [-1.278, 1.807, 3.194], [-3.829, 4.518, 4.464], [-2.553, 3.614, 4.472], [-1.274, 0.904, 4.466], [0.002, 3.619, 4.47], [-1.278, 4.519, 4.47], [0.004, 0.006, 4.466], [0.002, 2.719, 5.742], [-2.554, 2.71, 5.75], [-2.551, 6.333, 5.743], [-1.273, 1.813, 5.744], [1.281, 1.814, 5.736], [-1.279, 5.425, 5.748], [-0.002, 3.625, 7.016], [-2.566, 3.615, 7.018], [-3.831, 4.53, 7.002], [0.005, 0.015, 7.018], [-1.277, 0.911, 7.024], [-1.287, 4.514, 7.029], [1.275, 1.846, 8.28], [-0.002, 2.724, 8.289], [-2.572, 2.687, 8.299], [-1.292, 5.417, 8.309], [-1.278, 1.826, 8.316], [-2.554, 6.324, 8.308], [-3.833, 4.537, 9.465], [0.017, 3.676, 9.516], [0.021, 0.079, 9.523], [-2.61, 3.652, 9.516], [-1.278, 0.92, 9.583], [-1.297, 4.451, 9.616], [-1.293, 2.912, 11.24], [-1.343, 5.638, 11.355], [-3.859, 4.621, 11.4], [1.329, 3.756, 11.47], [0.008, 4.653, 13.291], [-0.036, 1.927, 13.324], [-2.455, 3.704, 13.293], [-2.501, 6.382, 13.377], [1.397, 3.639, 15.242], [-1.141, 2.728, 15.279], [-1.124, 5.432, 15.277], [-3.693, 4.528, 15.232], [0.218, 4.464, 17.213], [-2.404, 3.602, 17.212], [-2.404, 6.329, 17.215], [0.212, 1.773, 17.214], [-1.15, 5.446, 19.151], [-3.726, 4.548, 19.197], [1.367, 3.657, 19.188], [-1.165, 2.74, 19.152]]}}], "run_times": ["structure search with the learned potential PET-MAD, 3 runs (124 to 255 atoms): 760 to 878 s each on 16 vCPUs (AMD EPYC, Intel Xeon).", "r²SCAN relaxation in our DFT code, 2 runs (124 to 170 atoms): 241 to 315 s each on 16 vCPUs (AMD EPYC).", "r²SCAN single point in our DFT code (170 atoms): 617 s on 16 vCPUs (AMD EPYC).", "r²SCAN single point in our DFT code (124 atoms): 91 s on 16 vCPUs (AMD EPYC)."]}